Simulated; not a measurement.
{"what": "the O 1s, Zn 2p and Al 2p XPS lines at a defect", "defect": "a vacancy of O", "passivant": "2 H", "place": "0.1 Å into the amorphous Al₂O₃ from interface 1, amorphous InGaZn₄O₇ under amorphous Al₂O₃", "stack": "amorphous Al₂O₃ on amorphous InGaZn₄O₇", "model": "The clean cell has 273 atoms and is 11.0 × 11.0 Å in the plane. It repeats 14 Å of amorphous InGaZn₄O₇ and 11 Å of amorphous Al₂O₃, with no vacuum. The periodic stack has 14 Å of amorphous InGaZn₄O₇ and 11 Å of amorphous Al₂O₃, with two abrupt interfaces and no hydrogen. Both glasses were melted and quenched together, with walls to keep their cations from mixing, on the learned potential NEP89, and then annealed on the learned potential PET-MAD, while a restraint kept the layers from polarising along the normal. This one was chosen from 10 that r²SCAN relaxed, by their energies, gaps, built-in fields and odd coordinations. r²SCAN aged it by keeping whichever of 490 local disturbances lowered it, and relaxed its atoms and its period at a fixed area. The disorder of so small a cell leaves a built-in field of about 0.6 V/nm in the amorphous Al₂O₃, in r²SCAN. It is one model of many possible local structures.", "method": "XPS binding energies by ΔSCF in VASP 6.6.1, with plane waves to 420 eV and PAW potentials, in the screened hybrid HSE06, the meta-GGA r²SCAN and the GGA PBEsol, each self-consistent. A binding energy is the total energy with one core electron taken from one atom, less the ground state's, with the atoms held. The valence electrons relax about the hole. The hole is spherical and has no spin, and the other core electrons are frozen, so there are no multiplets, spin–orbit splittings, satellites or widths. The structures were relaxed beforehand in our DFT code's HSE06. The runs have the one k-point (¼, ¼, ¼). The electron leaves the cell, and the hole's periodic images are removed by this study's own solution of Komsa and Pasquarello's model, with the layers' calculated optical permittivities. That leaves a lone hole at its nearest interface, with the thick layer on each side going on for ever, and with any layer of under 8.5 Å between them as it is. No layer has free carriers. The defect has the lowest form that a search found near its site, from starts that were built by rule or proposed by learned potentials. It's named as it was built, and its bonds show what it became. Only a few of the added and near atoms have a hole. Most near ones were picked for a bond to an added atom or for the largest change of their potential in our DFT code, so they aren't typical. Each charge has the spin that a search for lower electronic states found in our DFT code, and keeps it with the hole. Of the charges that stayed at the defect, those given are up to three that HSE06 has lowest as the Fermi level crosses the upper half of the gap of amorphous InGaZn₄O₇, with the one at its top, and the neutral one of a bare O vacancy. None under −4 was tried, and those over +4 only for some impurities and added protons. The defect's own images are removed by that model too, with static permittivities, and its cell is lined up with the clean stack at the far atoms. The PAW files are Al_GW, Ga_d, H, In_d, O and Zn. VASP's warning from BRMIX comes once, as a charged cell's run starts from neutral atoms' densities, and is harmless there. Where mixing didn't settle, a run went on by direct minimisation, and any error from FEXCP is that first try's.", "known_errors": "Against measurements, this study's HSE06 values (r²SCAN's at metals) were off on average by 0.32 eV (28.4%) in 55 shifts of atoms at interfaces or defects (with the right sign in 50 of the 51 of 0.3 eV or more), 0.33 eV (12.1%) in 16 shifts between layers (with the right sign in 16 of the 16 of 0.3 eV or more) and 0.42 eV (42% of a typical shift of 1 eV) in 38 lines counted from another element's or from a metal's Fermi level. Our marks are 25% with nine right signs in ten for each of the first two groups, and 0.5 eV for the third. By those, the first misses. Without GeO₂'s values, whose miss led us to change Ge's PAW file, the first group was 0.29 eV (26.6%) off, and the first misses. 49 more measured values have no calculated one. A measured peak's assignment to a bonding is itself often inferred, and some were measured on another shell, as Ga's and Ge's 3d. Of the shifts in the first two groups, O's 12 were 0.50 eV (32.1%) off. As a test of the frozen core, HSE06's shifts between gas molecules were set against all-electron ΔSCF in PySCF: O 1s was, on average over 15 shifts, 0.02 eV (1%) off; Zn 2p was, on average over 2 shifts, 0.07 eV (5%) too small; Al 2p was, on average over 2 shifts, 0.15 eV (12%) off. In r²SCAN, a cell of twice the area moved six shifts in three clean stacks by up to 0.04 eV (4% of a shift of 1 eV), and a 4 × 4 mesh of k-points by up to 0.01. A shift between two layers includes this model's interface dipole. Its error can only be judged from the band offsets, which have the functional's own error too. Over this study's defects the size checks average 0.02, 0.03 and 0.07 eV at charges 0, ±1 and ±2 (about 9, 3 and 6% of the initial-state changes), though far-reaching forms have none. At ±3 and ±4, where few have one, the correction for the defect's images averages 0.4 eV (25%). No higher charge has one, so those are the least sure. ", "notes": ["With the defect in charge +4, the passivant has left the vacancy's neighbours, and bonds only to O101 and O228; Al146 lies 1.4 Å from its own site in the clean stack; 12 bonds beyond the defect's own atoms have formed or broken, so the changes include a rearrangement of the stack.", "With the defect in charge +2, 10 bonds beyond the defect's own atoms have formed or broken, so the changes include a rearrangement of the stack.", "No value is given where the hole pulls an empty level under the filled ones, and draws electrons into it, which sudden photoemission need not do. That is so in r²SCAN and PBEsol for Zn34 in charge +4."], "conventions": "A shift is positive where the binding energy is higher, and counts from a layer's mean line in the clean stack: O 1s and Zn 2p from that of the amorphous InGaZn₄O₇ and O 1s and Al 2p from that of the amorphous Al₂O₃. A mean line is that of the layer's regular inner atoms, with their mean initial state and the mean screening of up to three of them. A shift's initial-state part is that of the core's Kohn–Sham level in the ground state, and its final-state part is the rest, which comes from how the hole is screened. Where both layers have an element, each atom's shift counts from the layer in which it lies. No shift between the two layers is given, since this model's interface dipole is probably far from a real stack's. Each binding energy is calculated as a difference from the same line in a gas, and put on an absolute scale by the measured O 1s at 539.9 eV in H₂O (as given in Huang, J. Chem. Theory Comput., 20, 7990, 2024), Zn 2p₃/₂ at 1029.1 eV in Zn (as given in J. Chem. Phys., 68, 696, 1978) and Al 2p at 79.33 eV in Al(C₅H₇O₂)₃ (as given in Schaaf, Lawrence Berkeley Laboratory preprint LBL-4176, 1975, on an old scale that is probably about 0.2 eV low). A shift uses no measured value. The valence edge of amorphous InGaZn₄O₇ is its bulk's, at the layer's middle in the clean stack, in each functional's own bands, and a crystal's includes spin–orbit coupling. Its distance from this cell's last filled level is our DFT code's, with r²SCAN's for PBEsol. A measurement from the Fermi level is higher by that level's height over the edge. An IAO charge is an atom's charge in our DFT code's intrinsic atomic orbitals, in HSE06, without the hole. Atoms keep their numbers in the clean stack. A depth counts from the plane that divides two layers, which an interface's own atoms can lie on either side of. Interface 1 is amorphous InGaZn₄O₇ under amorphous Al₂O₃. Interface 2 is amorphous InGaZn₄O₇ over amorphous Al₂O₃. Added atoms follow the last. A change is an atom's binding energy with the defect, less its own in the clean stack. Places in Å count from the defect's centre, with z across the layers. In the model of the images the defect is three Gaussian charges of either sign, at that centre and 4 Å above and below it, which add up to its own and are fitted to the far atoms' levels.", "mean_lines_of_the_clean_stack": [{"line": "Zn 2p", "layer": "amorphous InGaZn₄O₇", "inner_atoms": 23, "of_which_a_hole_counts_in_the_mean": 3, "shift_eV": "the zero", "Zn 2p₃/₂ binding energy from the valence edge of amorphous InGaZn₄O₇, eV": {"HSE06": 1019.21, "r²SCAN": 1019.88, "PBEsol": 1019.96}, "standard_deviation_of_their_initial_state_shifts_in_PBEsol_eV": 0.23, "slope_of_the_layer's_initial_state_shifts_along_z_in_PBEsol_eV_per_nm": -0.35, "part of the line that is screening by the other layers, in the continuum model, eV": 0.03}, {"line": "O 1s", "layer": "amorphous InGaZn₄O₇", "inner_atoms": 42, "of_which_a_hole_counts_in_the_mean": 3, "shift_eV": "the zero", "O 1s binding energy from the valence edge of amorphous InGaZn₄O₇, eV": {"HSE06": 527.95, "r²SCAN": 528.76, "PBEsol": 529.07}, "standard_deviation_of_their_initial_state_shifts_in_PBEsol_eV": 0.35, "slope_of_the_layer's_initial_state_shifts_along_z_in_PBEsol_eV_per_nm": -0.35, "part of the line that is screening by the other layers, in the continuum model, eV": 0.03}, {"line": "Al 2p", "layer": "amorphous Al₂O₃", "inner_atoms": 26, "of_which_a_hole_counts_in_the_mean": 3, "shift_eV": "the zero", "Al 2p binding energy on a scale that puts the mean O 1s line of the amorphous Al₂O₃ at 531 eV, eV": {"HSE06": 74.61, "r²SCAN": 74.56, "PBEsol": 74.47}, "standard_deviation_of_their_initial_state_shifts_in_PBEsol_eV": 0.28, "slope_of_the_layer's_initial_state_shifts_along_z_in_PBEsol_eV_per_nm": 0.39, "part of the line that is screening by the other layers, in the continuum model, eV": -0.05}, {"line": "O 1s", "layer": "amorphous Al₂O₃", "inner_atoms": 34, "of_which_a_hole_counts_in_the_mean": 3, "shift_eV": "the zero", "standard_deviation_of_their_initial_state_shifts_in_PBEsol_eV": 0.35, "slope_of_the_layer's_initial_state_shifts_along_z_in_PBEsol_eV_per_nm": 0.39, "part of the line that is screening by the other layers, in the continuum model, eV": -0.05}], "the_same_atoms_in_the_clean_stack": [{"atom": "O101", "place": "1.9 Å into the amorphous Al₂O₃ from interface 1", "bonds_angstrom": {"Al192": 1.777, "Al144": 1.946, "Al146": 1.967, "Al149": 2.245}, "O 1s shift, eV": {"HSE06": -0.44, "r²SCAN": -0.44, "PBEsol": -0.39}, "parts_of_PBEsol's_shift_eV": {"initial_state": -0.17, "final_state": -0.22}}, {"atom": "O228", "place": "1.9 Å into the amorphous Al₂O₃ from interface 1", "bonds_angstrom": {"Al168": 1.799, "Al149": 1.813, "Al144": 1.868}, "bond_angles_degrees": [84, 107, 127], "iao_charge": -0.92, "O 1s shift, eV": {"HSE06": -1.09, "r²SCAN": -1.11, "PBEsol": -1.04}, "parts_of_PBEsol's_shift_eV": {"initial_state": -1.02, "final_state": -0.02}}, {"atom": "Zn34", "place": "at interface 1", "bonds_angstrom": {"O203": 1.957, "O255": 1.977, "O215": 2.06, "O222": 2.096, "O248": 2.294}, "iao_charge": 1.54, "Zn 2p shift, eV": {"HSE06": 0.23, "r²SCAN": 0.26, "PBEsol": 0.23}, "parts_of_PBEsol's_shift_eV": {"initial_state": -0.02, "final_state": 0.25}}, {"atom": "Al146", "place": "0.1 Å into the amorphous InGaZn₄O₇ from interface 1", "bonds_angstrom": {"O245": 1.779, "O255": 1.802, "O269": 1.892, "O101": 1.967, "O78": 2.028}, "iao_charge": 1.25, "Al 2p shift, eV": {"PBEsol": 0.1}, "parts_of_PBEsol's_shift_eV": {"initial_state": 0.37, "final_state": -0.27}}], "with_the_defect": [{"charge": "+4", "net_spin_moment_mu_B": 0, "Fermi levels at which our DFT code's HSE06 has it lowest of the charges that stayed at the defect, in eV over the valence edge of amorphous InGaZn₄O₇ where that layer comes nearest, in a gap of 2.47 eV": [0.0, 1.7], "place": "1.6 Å into the amorphous Al₂O₃ from interface 1", "new_bonds_angstrom": {"Zn34–O143": 2.02, "Zn38–O77": 2.24, "O87–Al192": 2.09, "O96–Al146": 1.8, "O101–Al186": 1.88, "O101–H274": 0.97, "Al176–O236": 2.22, "O228–H275": 0.98}, "broken_bonds_angstrom": {"Ga3–O77": 2.43, "Ga9–O104": 2.93, "In15–O143": 2.6, "Zn34–O222": 2.76, "Zn38–O269": 3.06, "Zn48–O96": 2.67, "Zn56–O121": 2.62, "O101–Al144": 2.73, "O101–Al146": 3.89, "O101–Al149": 2.67, "Al168–O228": 2.61}, "atoms_with_a_hole": [{"atom": "O101", "which": "bonded to the added H", "place": "2.7 Å into the amorphous Al₂O₃ from interface 1", "bonds_angstrom": {"H274": 0.973, "Al192": 1.869, "Al186": 1.883}, "bond_angles_degrees": [93, 113, 113], "iao_charge": -0.78, "O 1s shift, eV": {"HSE06": 2.58, "r²SCAN": 2.53, "PBEsol": 2.36}, "parts_of_PBEsol's_shift_eV": {"initial_state": 1.99, "final_state": 0.37}, "change_eV": {"HSE06": 3.03, "r²SCAN": 2.97, "PBEsol": 2.75}, "parts_of_PBEsol's_change_eV": {"initial_state": 2.16, "final_state": 0.59}}, {"atom": "O228", "which": "bonded to the added H", "place": "1.8 Å into the amorphous Al₂O₃ from interface 1", "bonds_angstrom": {"H275": 0.981, "Al144": 1.818, "Al149": 1.913}, "bond_angles_degrees": [90, 110, 141], "iao_charge": -0.78, "O 1s shift, eV": {"HSE06": 3.31, "r²SCAN": 3.22, "PBEsol": 3.0}, "parts_of_PBEsol's_shift_eV": {"initial_state": 2.79, "final_state": 0.21}, "change_eV": {"HSE06": 4.41, "r²SCAN": 4.33, "PBEsol": 4.04}, "parts_of_PBEsol's_change_eV": {"initial_state": 3.82, "final_state": 0.22}}, {"atom": "Zn34", "which": "3.5 Å from the defect's centre", "place": "0.4 Å into the amorphous InGaZn₄O₇ from interface 1", "bonds_angstrom": {"O203": 1.901, "O215": 1.971, "O143": 2.018, "O248": 2.191}, "iao_charge": 1.51, "Zn 2p shift, eV": {"HSE06": 2.12}, "change_eV": {"HSE06": 1.89}}, {"atom": "Al146", "which": "3.1 Å from the defect's centre", "place": "0.9 Å into the amorphous InGaZn₄O₇ from interface 1", "bonds_angstrom": {"O269": 1.732, "O245": 1.751, "O96": 1.8, "O78": 1.814}, "iao_charge": 1.27, "Al 2p shift, eV": {"HSE06": 1.24, "r²SCAN": 1.13, "PBEsol": 1.09}, "parts_of_PBEsol's_shift_eV": {"initial_state": 1.35, "final_state": -0.26}, "change_eV": {"HSE06": 1.09, "r²SCAN": 1.02, "PBEsol": 0.98}, "parts_of_PBEsol's_change_eV": {"initial_state": 0.99, "final_state": -0.01}}], "near_atoms_angstrom": {"O228": [1.27, 0.16, 0.17], "H275": [1.03, 0.76, -0.57], "O101": [-1.42, 0.22, 1.07], "Al144": [0.76, -1.42, 0.91], "Al149": [1.0, 1.04, 1.84], "H274": [-1.35, 0.3, 2.04], "O273": [-0.72, -2.29, 0.61], "O216": [0.7, -0.72, 2.46], "Al186": [-2.4, -1.3, 0.53], "O245": [0.64, 2.1, -1.73], "O104": [-2.36, -1.34, -1.22], "O257": [0.58, 2.79, 0.92], "Al192": [-2.67, 1.4, 0.34], "Al146": [-0.86, 1.62, -2.5], "Zn24": [-1.01, -2.77, -1.47], "O262": [-0.12, 1.69, 2.97], "Zn34": [1.96, -2.16, -2.02], "Al163": [0.37, 3.51, -0.66], "O234": [-2.25, 2.79, 1.4], "O203": [0.76, -3.51, -1.43], "O207": [-1.33, 4.37]}, "PBEsol's initial-state changes of the near atoms' lines, with no hole, eV": {"O228 1s": 3.82, "O101 1s": 2.16, "Al144 2p": 1.58, "Al149 2p": 1.64, "O273 1s": 1.27, "O216 1s": 1.62, "O245 1s": 1.79, "O104 1s": 0.7, "O257 1s": 1.32, "Al192 2p": 0.76, "Al146 2p": 0.99, "Zn24 2p": 1.33, "O262 1s": 1.26, "Zn34 2p": 1.99, "Al163 2p": 1.28, "O234 1s": 0.82, "O203 1s": 1.87}}, {"charge": "+2", "net_spin_moment_mu_B": 0, "Fermi levels at which our DFT code's HSE06 has it lowest of the charges that stayed at the defect, in eV over the valence edge of amorphous InGaZn₄O₇ where that layer comes nearest, in a gap of 2.47 eV": [1.7, 2.47], "place": "1.2 Å into the amorphous Al₂O₃ from interface 1", "new_bonds_angstrom": {"Zn34–O143": 2.12, "Zn34–H275": 1.7, "Zn38–O77": 2.14, "O87–Al192": 1.91, "O101–Al186": 1.83, "O101–H274": 0.97, "O104–Al146": 2.08, "Al146–H275": 1.79, "Al176–O236": 2.26, "Al179–O230": 1.97}, "broken_bonds_angstrom": {"Ga3–O77": 2.6, "Ga9–O104": 3.23, "Zn34–O222": 2.76, "Zn34–O248": 2.63, "Zn38–O269": 2.86, "O101–Al144": 2.93, "O101–Al146": 3.01, "O101–Al149": 2.68, "Al181–O230": 3.09}, "atoms_with_a_hole": [{"atom": "O101", "which": "bonded to the added H", "place": "2.6 Å into the amorphous Al₂O₃ from interface 1", "bonds_angstrom": {"H274": 0.974, "Al186": 1.826, "Al192": 1.905}, "bond_angles_degrees": [93, 113, 116], "iao_charge": -0.78, "O 1s shift, eV": {"HSE06": 2.02, "r²SCAN": 2.0, "PBEsol": 1.85}, "parts_of_PBEsol's_shift_eV": {"initial_state": 1.52, "final_state": 0.33}, "change_eV": {"HSE06": 2.46, "r²SCAN": 2.44, "PBEsol": 2.24}, "parts_of_PBEsol's_change_eV": {"initial_state": 1.69, "final_state": 0.55}}, {"atom": "O228", "which": "2.1 Å from the defect's centre", "place": "2.0 Å into the amorphous Al₂O₃ from interface 1", "bonds_angstrom": {"Al144": 1.786, "Al149": 1.831, "Al168": 1.871}, "bond_angles_degrees": [92, 93, 126], "iao_charge": -0.91, "O 1s shift, eV": {"HSE06": 0.4, "r²SCAN": 0.36, "PBEsol": 0.33}, "parts_of_PBEsol's_shift_eV": {"initial_state": 0.4, "final_state": -0.07}, "change_eV": {"HSE06": 1.5, "r²SCAN": 1.47, "PBEsol": 1.37}, "parts_of_PBEsol's_change_eV": {"initial_state": 1.42, "final_state": -0.05}}, {"atom": "Zn34", "which": "bonded to the added H", "place": "0.4 Å into the amorphous InGaZn₄O₇ from interface 1", "bonds_angstrom": {"H275": 1.697, "O203": 1.94, "O215": 2.078, "O143": 2.125}, "iao_charge": 1.49, "Zn 2p shift, eV": {"HSE06": 1.15, "r²SCAN": 1.16, "PBEsol": 1.08}, "parts_of_PBEsol's_shift_eV": {"initial_state": 1.19}, "change_eV": {"HSE06": 0.92, "r²SCAN": 0.9, "PBEsol": 0.85}, "parts_of_PBEsol's_change_eV": {"initial_state": 1.22, "final_state": -0.37}}, {"atom": "Al146", "which": "bonded to the added H", "place": "0.3 Å into the amorphous InGaZn₄O₇ from interface 1", "bonds_angstrom": {"O269": 1.788, "H275": 1.793, "O78": 1.842, "O245": 1.848, "O104": 2.082}, "iao_charge": 1.16, "parts_of_PBEsol's_shift_eV": {"initial_state": 1.22, "final_state": -0.48}, "change_eV": {"r²SCAN": 0.68, "PBEsol": 0.64}, "parts_of_PBEsol's_change_eV": {"initial_state": 0.85, "final_state": -0.21}}], "near_atoms_angstrom": {"H275": [0.68, -0.28, -1.32], "Al146": [-0.59, 0.97, -1.52], "O101": [-1.22, 0.77, 1.42], "Al144": [1.1, -1.02, 1.37], "O273": [-0.39, -1.78, 0.91], "O104": [-1.81, -0.61, -0.93], "O228": [1.92, 0.47, 0.83], "Al186": [-2.01, -0.78, 0.88], "Zn24": [-0.75, -2.38, -1.06], "H274": [-1.1, 2.38], "O245": [0.6, 2.37, -1.4], "Zn34": [1.83, -1.5, -1.59], "Al149": [1.25, 1.43, 2.23], "O216": [0.85, -0.32, 2.92], "Al192": [-2.63, 1.85, 0.71], "O78": [-0.68, 0.7, -3.34], "O203": [0.97, -3.17, -1.12], "O262": [0.05, 2.13, 3.34], "O234": [-2.07, 3.23, 1.79], "Al161": [-0.46, 3.59, 2.53], "O207": [-1.22, 0.3, 4.78]}, "PBEsol's initial-state changes of the near atoms' lines, with no hole, eV": {"Al146 2p": 0.85, "O101 1s": 1.69, "Al144 2p": 0.25, "O273 1s": 0.3, "O104 1s": 0.98, "O228 1s": 1.42, "Al186 2p": 0.45, "Zn24 2p": 0.9, "O245 1s": 0.42, "Zn34 2p": 1.22, "Al149 2p": 0.95, "O216 1s": 0.93, "Al192 2p": 0.35, "O78 1s": 0.61, "O203 1s": 0.83, "O262 1s": 0.8, "O234 1s": 0.23, "Al161 2p": 0.51, "O207 1s": 0.39}}], "agreement_of_the_functionals_on_the_changes": {"margin": 0.1, "all methods": {"on_each_atom's_sign": {"agree": 7, "disagree": 0}, "on_each_pair's_order": {"agree": 21, "disagree": 0}}, "r²SCAN against HSE06": {"on_each_atom's_sign": {"agree": 7, "disagree": 0}, "on_each_pair's_order": {"agree": 21, "disagree": 0}, "mean_difference": -0.0486, "mean_absolute_difference_as_percent_of_the_mean_size": 2.4, "mean_absolute_difference_in_changes_between_atoms_as_percent_of_their_mean_size": 1.9}, "PBEsol against HSE06": {"on_each_atom's_sign": {"agree": 7, "disagree": 0}, "on_each_pair's_order": {"agree": 21, "disagree": 0}, "mean_difference": -0.183, "mean_absolute_difference_as_percent_of_the_mean_size": 9.0, "mean_absolute_difference_in_changes_between_atoms_as_percent_of_their_mean_size": 8.3}}, "median minutes for one hole on 32 CPUs, with each functional starting from the last one's orbitals": {"PBEsol": 6.5, "r²SCAN": 5.5, "HSE06": 54.7}, "run_times": ["single points of the ground state in VASP, in PBEsol, then r²SCAN, then HSE06, 3 runs (273 to 274 atoms): 4,988 to 5,504 s each on 32 vCPUs (AMD EPYC).", "single points with a core hole in VASP, in PBEsol, then r²SCAN, then HSE06, 24 runs (273 to 274 atoms): 2,815 to 10,407 s each on 32 vCPUs (AMD EPYC, Intel Xeon).", "single points with a core hole and no empty bands in VASP, from PBEsol's ground state, in PBEsol, then r²SCAN (274 atoms): 1,358 s on 32 vCPUs (AMD EPYC)."]}